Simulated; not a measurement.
{"formula": "Zn5In2Te8", "space_group": "I-4m2", "property": "large polarons", "method": {"name": "r²SCAN+rVV10, by Fröhlich's model and Feynman's solution of it, from the band masses, the Born charges and the vibrations at Γ, with the response to a field in r²SCAN", "program": "dft", "known_error": "In our tests on six simple semiconductors and halides, the electrons' coupling lay within 20% of the value that follows from measurements in five (listed by Devreese, arXiv:cond-mat/0004497) and was half of it in CuCl (whose measured phonon we took from memory), and holes, edges of d or f bands and compounds of Pb, Bi or Po weren't tested."}, "notes": ["Spin–orbit coupling is left out. Where an edge is made of the levels of In or Te, other than s levels, it can change that carrier's mass severalfold, and the other values change with the mass.", "Masses are in electron masses, at the polar phonons' energy from each band edge, and α is the Fröhlich coupling. The model leaves out short-range forces, which can trap a carrier whatever its α.", "The remaining notes are on the crystal's structure and ground state.", "Without spin–orbit coupling, a narrow gap in r²SCAN+rVV10 of a compound of Sb, Te, Hg or Tl can be too wide as well as too narrow.", "With spin–orbit coupling a gap in r²SCAN+rVV10 is usually too narrow, so it needn't be nearer the real one than the gap without."], "caution": "Some of these results are doubtful; see the notes after them.", "values": {"electron_frohlich_coupling": 0.355, "electron_polaron_binding_meV": 7.1, "electron_polaron_mass_m_e": 0.17, "hole_frohlich_coupling": 0.597, "hole_polaron_binding_meV": 12, "hole_polaron_mass_m_e": 0.54, "mean_longitudinal_polar_phonon_meV": 20}, "structure": {"cell": {"a": 8.651, "c": 12.271}, "sites": [["Zn", "2a", 0, 0, 0], ["Zn", "8h", 0.2364, 0.7364, 0.25], ["In", "4f", 0, 0.5, 0.0122], ["Te", "8i", 0.2212, 0, 0.6216], ["Te", "8i", 0.243, 0, 0.1309]], "relaxed_in": "r²SCAN+rVV10", "starting_structure": "a calculated one, made by putting other elements into a structure from the Materials Project or the Crystallography Open Database and relaxing it with the learned potential PET-OMat"}, "ground_state": {"method": "r²SCAN+rVV10", "program": "dft", "energy_above_hull_meV_per_atom": 10, "magnetic_order": "none"}, "notes_on_the_results": {"notes": ["ε∞ is 8.42 and ε₀ is 11.7, and 1/ε∞ − 1/ε₀, as a mean over directions, is 0.0329. The longitudinal polar modes that screen most lie between 8 and 27 meV. One mean stands for them only roughly.", "Electrons, at Γ: the conductivity mass is 0.16, and α uses ⟨√m⟩² = 0.16, over 2 bands. Summed over the polar modes, α is 0.36, and with a mean phonon of 20 meV the length √(ħ/2mω) is 34.4 Å. The polaron is bound by 7.1 meV, and its mass is 0.17.", "Holes, at Γ: the conductivity mass is 0.48, and α uses ⟨√m⟩² = 0.46. Summed over the polar modes, α is 0.60, and with a mean phonon of 20 meV the length √(ħ/2mω) is 20.3 Å. The polaron is bound by 12.0 meV, and its mass is 0.54. With the band's anisotropy, the coupling adds to the polaron's mass, to first order, as α = 0.72 would in a round band. By direction and band, the masses run from about 0.13 to 0.68 or more, so one mass stands for them only roughly.", "Each band within 0.12 eV of an edge is calculated out to 0.4 Å⁻¹ from it, and interpolated smoothly between the calculated directions. The conductivity mass is from the carriers' mean squared speed in those bands, by Boltzmann's weights. Their kT is set to two fifths of the phonons' energy, so that a parabolic band's current would be carried at that energy.", "For the coupling and the range of masses, a band is taken as a parabola in each direction, which understates α and the polaron's mass where it flattens further out. Where it doesn't reach the phonons' energy, the parabola is fitted where it comes nearest to that, and is rough. In the coupling, a split-off band counts by its Boltzmann factor at 300 K, or is left out if it's over 0.04 eV away and flat in some direction. A polaron's mass is the conductivity mass times the factor that Feynman's whole solution gives for the ellipsoid that best fits its band.", "With so narrow a calculated gap, ε∞ and a light band's mass can be far off, and the polarons' values with them."]}, "run_times": {"this_property": ["r²SCAN+rVV10 finite-difference Γ-point phonons with their ground state (15 atoms, 75 k-points): 3.5 min on 16 vCPUs (AMD EPYC).", "r²SCAN DFPT permittivity and Born charges with their ground state (15 atoms, 75 k-points, further k-points of its own for the field's response): 91 s on 16 vCPUs (AMD EPYC).", "r²SCAN+rVV10 single point with band energies (15 atoms, 3×3×3 k-mesh, bands at 49 k-points): 17 s on 16 vCPUs (AMD EPYC).", "Together these used 85 vCPU-minutes."]}}